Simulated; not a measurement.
{"material": "amorphous SiO₂/largely crystalline HfO₂ with an oxide layer of 50% Ba and 50% Nb", "family": "dipole layers between amorphous silica and largely crystalline hafnia", "design": {"dopant": "Ba", "codopant": "Nb", "share": 50}, "added_cations_1e14_per_cm2": {"Ba": 3.63, "Nb": 3.63}, "method": "Learned potentials made this structure. NEP89 quenched the two films, and PET-MAD relaxed them, and then, with every mass set to 25 u, melted the middle of the stack at 5000 K, held it at 3200 K for 4.5 ps, cooled it to 1400 K in 9 ps and then to 100 K, and relaxed it. r²SCAN at 500 eV (PAW, Γ point, dipole correction) then relaxed it for up to 12 steps, towards 0.12 eV/Å. Atoms tagged 0 stayed where the potentials put them, and those tagged 2 moved as one body. The undoped stacks' and crystalline oxides' values were calculated beforehand in the DFT code, with the same PAW files. A threshold shift is the vacuum step of a blank, which is the same stack with a layer of HfO₂, less this stack's.", "check_against_measurements": "This method missed its check: for six elements, differences between mean shifts were 0.32 V off, where 0.25 was allowed and predicting no change gives 0.44. That supports a large change's direction, and not its size. The other quantities are unchecked. No measured shift was compared for Ba. No measured shift was compared for Nb.", "limits": "There is no silicon channel, gate metal or fixed charge, and the layer was put at the interface by hand. The potentials have no explicit long-range electrostatics. PET-MAD's energies favour large dipoles more than r²SCAN's do, so it probably exaggerates differences between layers. The slab's free faces can set its gap. The melt's height is fixed by an assumed volume for each oxide, which the added thickness mostly repeats.", "note": "This is one small glass. Its step scatters from glass to glass by 0.6 to 1.2 V, depending on the layer, so only the mean of many is a prediction. A state's shares are as the DFT code divides it among the atoms, and another division would give other shares.", "zero_of_the_shifts": "The blank only adds HfO₂ to HfO₂, which should shift nothing, yet its vacuum step lies 0.26 ± 0.05 V from that of the stack with no layer, for an unknown cause. So the zero of these shifts is unsure by about that much, and those from the blank were mostly more negative than the measured ones.", "threshold_shift_of_all_cells_V": {"mean": -0.804, "standard_error": 0.074, "cells": 128, "mean_from_the_stack_with_no_layer": -0.539}, "r2SCAN": {"vacuum_step_hafnia_less_silica_eV": -0.224, "slab_gap_eV": 3.734, "highest_filled_state_shares": {"O": 0.95, "Si": 0.0, "Hf": 0.05, "Ba": 0.0, "Nb": 0.0}, "lowest_empty_state_shares": {"O": 0.31, "Si": 0.01, "Hf": 0.02, "Ba": 0.01, "Nb": 0.65}, "threshold_shift_V": -1.7, "largest_force_left_eV_per_angstrom": 0.05, "dopants": {"Ba": {"effective_coordination_number": 5.96, "oxygen_bond_angstrom": 2.765, "share_of_its_oxygens_on_Si": 0.25, "share_of_its_oxygens_on_Hf": 0.35}, "Nb": {"effective_coordination_number": 4.31, "oxygen_bond_angstrom": 1.904, "share_of_its_oxygens_on_Si": 0.12, "share_of_its_oxygens_on_Hf": 0.41}}, "Si_O_Si_bridges": 46, "oxygens_on_one_Si": 4, "O_O_bonds": 0}, "structure_from_the_learned_potentials": {"cell_angstrom": [10.5, 10.5, 30.0], "elements": "O O O O O Si O Si O O O O Si O Si O Si O Si O O O O Si O Si Si Si O Si O O O Si O Si Si O Si Si O O Si O O Si O Si O O O O O O O Si Si O O O O Si O O O O O O Si O O Si O O O O Hf O Hf Hf Hf Hf O O O O O O O Hf O O O O O O Hf O Hf Hf O O O O O O Hf O O O O Hf O Hf O O O Hf O Hf O O O O Hf O O O O O Hf Hf Hf O O Hf Hf O O Hf O Hf Hf Hf Ba Nb O O O O O Nb Nb O O O O O Ba O Nb O Ba Ba O O", "tags": "1110100010101001100111111110100100011111110100100011001110100000010000101121112222212122212111212212111121221121212122222211221222121111121121121111111111111111111111", "positions_angstrom": [[3.996, 1.976, 10.22], [2.455, 7.682, 9.978], [5.922, 5.782, 11.688], [7.817, 4.798, 8.126], [10.429, 4.211, 12.33], [1.522, 1.25, 6.375], [5.402, 3.393, 7.869], [4.64, 0.647, 6.506], [6.04, 2.256, 14.211], [2.52, 8.545, 5.555], [4.155, 4.806, 9.877], [1.077, 5.396, 6.856], [4.429, 0.526, 9.595], [9.558, 6.74, 8.087], [8.636, 4.002, 6.97], [9.588, 0.912, 9.516], [2.132, 7.267, 11.496], [3.071, 0.876, 6.261], [10.462, 2.067, 8.728], [2.016, 8.496, 12.525], [0.667, 6.574, 11.543], [7.566, 6.76, 9.851], [4.096, 1.212, 12.651], [9.931, 5.577, 11.592], [9.876, 1.782, 11.977], [0.635, 9.26, 13.034], [6.545, 9.848, 11.732], [1.106, 8.886, 6.272], [8.532, 6.158, 12.204], [4.436, 5.568, 5.874], [0.708, 10.421, 5.812], [0.59, 2.945, 9.948], [4.964, 9.688, 5.872], [10.241, 6.297, 6.668], [1.336, 2.779, 5.769], [5.174, 0.994, 13.843], [4.432, 5.2, 11.416], [7.918, 0.132, 11.394], [3.583, 2.405, 11.747], [9.458, 0.462, 11.087], [3.311, 6.243, 11.945], [9.553, 5.072, 10.108], [2.011, 4.146, 6.402], [10.232, 8.335, 13.959], [1.316, 8.785, 7.899], [4.153, 4.334, 8.354], [2.0, 2.578, 12.033], [5.995, 3.208, 6.345], [0.04, 7.7, 5.89], [4.352, 5.691, 7.495], [5.498, 1.12, 17.276], [5.944, 6.092, 17.286], [7.597, 3.036, 6.239], [9.241, 5.176, 6.0], [3.053, 10.168, 9.517], [0.508, 2.877, 11.557], [7.196, 6.749, 11.429], [9.753, 3.099, 7.711], [6.84, 8.255, 11.86], [5.626, 4.54, 5.48], [3.855, 8.33, 7.794], [4.02, 8.399, 6.164], [4.667, 7.1, 5.428], [5.421, 1.825, 5.74], [1.115, 1.322, 7.92], [5.485, 10.241, 10.568], [2.792, 3.655, 7.755], [5.012, 0.698, 8.09], [2.661, 8.774, 8.816], [3.067, 4.83, 5.36], [4.286, 3.799, 12.205], [8.626, 5.834, 9.056], [0.32, 2.815, 18.671], [5.685, 0.245, 20.878], [2.267, 1.96, 24.639], [3.87, 5.35, 19.037], [7.464, 9.245, 20.515], [0.678, 7.957, 18.902], [7.517, 8.357, 24.212], [2.265, 5.771, 23.117], [0.516, 8.358, 24.214], [0.517, 3.107, 24.214], [7.517, 6.884, 22.824], [9.276, 0.247, 21.024], [0.516, 9.609, 22.63], [6.105, 10.243, 13.25], [0.517, 1.636, 22.824], [5.768, 7.212, 24.638], [0.517, 4.359, 22.631], [3.966, 9.322, 20.513], [9.264, 9.651, 24.585], [9.06, 7.011, 17.188], [0.271, 2.274, 15.403], [7.172, 3.749, 16.368], [9.266, 1.96, 24.638], [9.732, 4.56, 16.4], [4.017, 8.357, 24.215], [7.516, 1.635, 22.824], [5.894, 1.486, 19.244], [5.766, 5.771, 23.116], [4.22, 0.51, 15.057], [9.314, 8.272, 20.663], [5.833, 5.498, 20.836], [1.164, 0.055, 13.89], [2.266, 7.211, 24.64], [9.314, 5.513, 20.972], [5.765, 0.522, 23.113], [9.266, 7.21, 24.639], [7.61, 0.111, 19.035], [2.218, 5.465, 21.038], [4.014, 4.357, 22.633], [0.469, 4.153, 20.497], [7.516, 9.608, 22.628], [2.266, 6.718, 19.47], [4.014, 9.607, 22.631], [2.112, 1.688, 17.075], [2.264, 9.652, 24.588], [2.266, 0.522, 23.115], [0.517, 6.885, 22.825], [9.266, 0.522, 23.113], [5.766, 1.961, 24.639], [5.766, 4.403, 24.59], [4.066, 2.571, 18.986], [9.321, 2.934, 20.779], [7.516, 3.107, 24.214], [4.016, 1.635, 22.825], [7.573, 2.604, 18.993], [4.016, 6.884, 22.828], [7.514, 4.358, 22.631], [2.263, 4.402, 24.591], [7.57, 4.098, 20.48], [9.267, 5.772, 23.115], [9.315, 6.813, 19.195], [2.261, 8.187, 20.884], [2.049, 4.618, 16.39], [2.243, 1.474, 19.167], [4.024, 4.004, 20.5], [9.266, 4.4, 24.587], [10.103, 10.157, 16.313], [9.224, 1.423, 19.41], [5.767, 9.653, 24.587], [0.549, 9.356, 20.498], [5.622, 6.742, 19.19], [4.016, 3.107, 24.215], [8.345, 3.312, 14.214], [0.668, 3.514, 16.802], [2.161, 2.974, 20.567], [2.384, 9.587, 16.395], [10.407, 9.769, 11.618], [2.3, 0.256, 20.932], [3.755, 10.487, 18.809], [1.099, 0.425, 15.775], [7.658, 5.48, 16.716], [5.812, 2.995, 20.72], [7.422, 7.769, 19.111], [7.92, 5.245, 18.869], [0.608, 5.463, 18.951], [0.473, 0.299, 19.065], [0.807, 7.18, 16.058], [5.656, 8.233, 20.75], [4.287, 10.193, 16.81], [3.907, 7.864, 18.937], [7.877, 8.707, 15.449], [4.606, 3.507, 16.39], [5.421, 8.879, 16.575], [7.689, 6.134, 15.013]]}, "structure_after_r2SCAN": {"cell_angstrom": [10.5, 10.5, 30.0], "elements": "O O O O O Si O Si O O O O Si O Si O Si O Si O O O O Si O Si Si Si O Si O O O Si O Si Si O Si Si O O Si O O Si O Si O O O O O O O Si Si O O O O Si O O O O O O Si O O Si O O O O Hf O Hf Hf Hf Hf O O O O O O O Hf O O O O O O Hf O Hf Hf O O O O O O Hf O O O O Hf O Hf O O O Hf O Hf O O O O Hf O O O O O Hf Hf Hf O O Hf Hf O O Hf O Hf Hf Hf Ba Nb O O O O O Nb Nb O O O O O Ba O Nb O Ba Ba O O", "tags": "1110100010101001100111111110100100011111110100100011001110100000010000101121112222212122212111212212111121221121212122222211221222121111121121121111111111111111111111", "positions_angstrom": [[4.015, 1.964, 10.234], [2.476, 7.669, 9.963], [5.922, 5.79, 11.664], [7.817, 4.798, 8.126], [10.449, 4.213, 12.318], [1.522, 1.25, 6.375], [5.402, 3.393, 7.869], [4.64, 0.647, 6.506], [6.083, 2.251, 14.194], [2.52, 8.545, 5.555], [4.154, 4.8, 9.873], [1.077, 5.396, 6.856], [4.437, 0.518, 9.602], [9.558, 6.74, 8.087], [8.636, 4.002, 6.97], [9.6, 0.908, 9.513], [2.137, 7.254, 11.479], [3.071, 0.876, 6.261], [10.462, 2.067, 8.728], [2.034, 8.484, 12.5], [0.671, 6.563, 11.493], [7.57, 6.765, 9.842], [4.11, 1.207, 12.678], [9.934, 5.573, 11.582], [9.894, 1.778, 11.969], [0.66, 9.241, 13.042], [6.564, 9.848, 11.724], [1.106, 8.886, 6.272], [8.538, 6.162, 12.191], [4.436, 5.568, 5.874], [0.708, 10.421, 5.812], [0.6, 2.948, 9.94], [4.964, 9.688, 5.872], [10.241, 6.297, 6.668], [1.336, 2.779, 5.769], [5.212, 0.985, 13.855], [4.438, 5.192, 11.415], [7.937, 0.119, 11.369], [3.603, 2.391, 11.765], [9.48, 0.452, 11.087], [3.304, 6.219, 11.939], [9.538, 5.055, 10.105], [2.011, 4.146, 6.402], [10.266, 8.284, 13.94], [1.316, 8.785, 7.899], [4.153, 4.334, 8.354], [2.018, 2.579, 12.028], [5.995, 3.208, 6.345], [0.04, 7.7, 5.89], [4.352, 5.691, 7.495], [5.582, 1.044, 17.307], [6.025, 6.001, 17.32], [7.597, 3.036, 6.239], [9.241, 5.176, 6.0], [3.056, 10.168, 9.512], [0.526, 2.872, 11.552], [7.203, 6.75, 11.421], [9.753, 3.099, 7.711], [6.846, 8.253, 11.848], [5.626, 4.54, 5.48], [3.855, 8.33, 7.794], [4.02, 8.399, 6.164], [4.667, 7.1, 5.428], [5.421, 1.825, 5.74], [1.115, 1.322, 7.92], [5.503, 10.23, 10.553], [2.792, 3.655, 7.755], [5.012, 0.698, 8.09], [2.661, 8.774, 8.816], [3.067, 4.83, 5.36], [4.31, 3.789, 12.196], [8.626, 5.834, 9.056], [0.381, 2.748, 18.702], [5.756, 0.146, 20.903], [2.348, 1.859, 24.668], [3.96, 5.265, 19.071], [7.543, 9.155, 20.547], [0.753, 7.874, 18.934], [7.598, 8.256, 24.24], [2.346, 5.67, 23.145], [0.597, 8.258, 24.243], [0.598, 3.006, 24.243], [7.598, 6.783, 22.852], [9.354, 0.152, 21.047], [0.597, 9.508, 22.658], [6.135, 10.245, 13.235], [0.598, 1.535, 22.853], [5.848, 7.112, 24.667], [0.598, 4.258, 22.66], [4.045, 9.232, 20.543], [9.345, 9.55, 24.614], [9.133, 6.932, 17.214], [0.31, 2.2, 15.466], [7.277, 3.655, 16.427], [9.346, 1.859, 24.666], [9.831, 4.511, 16.411], [4.098, 8.256, 24.244], [7.596, 1.534, 22.852], [5.981, 1.401, 19.287], [5.847, 5.67, 23.145], [4.294, 0.474, 15.077], [9.393, 8.182, 20.694], [5.919, 5.4, 20.862], [1.188, 0.028, 13.899], [2.347, 7.11, 24.669], [9.402, 5.427, 20.991], [5.846, 0.421, 23.142], [9.347, 7.11, 24.668], [7.691, 0.026, 19.072], [2.299, 5.371, 21.062], [4.095, 4.256, 22.662], [0.545, 4.067, 20.527], [7.597, 9.507, 22.657], [2.348, 6.637, 19.51], [4.095, 9.506, 22.659], [2.168, 1.623, 17.108], [2.345, 9.551, 24.617], [2.346, 0.421, 23.143], [0.598, 6.784, 22.854], [9.347, 0.422, 23.142], [5.847, 1.86, 24.667], [5.846, 4.302, 24.619], [4.149, 2.49, 19.021], [9.404, 2.841, 20.818], [7.597, 3.006, 24.243], [4.097, 1.534, 22.854], [7.648, 2.524, 19.032], [4.097, 6.783, 22.856], [7.595, 4.257, 22.66], [2.344, 4.301, 24.62], [7.652, 4.004, 20.513], [9.347, 5.671, 23.144], [9.394, 6.731, 19.233], [2.338, 8.098, 20.919], [2.135, 4.543, 16.406], [2.328, 1.387, 19.205], [4.103, 3.915, 20.534], [9.347, 4.3, 24.616], [10.173, 10.05, 16.331], [9.304, 1.341, 19.447], [5.848, 9.552, 24.616], [0.624, 9.27, 20.527], [5.696, 6.66, 19.236], [4.097, 3.006, 24.244], [8.427, 3.241, 14.277], [0.751, 3.457, 16.851], [2.234, 2.885, 20.591], [2.451, 9.537, 16.394], [10.426, 9.763, 11.625], [2.386, 0.168, 20.951], [3.827, 10.402, 18.826], [1.15, 0.363, 15.806], [7.743, 5.395, 16.76], [5.889, 2.898, 20.758], [7.5, 7.681, 19.145], [8.017, 5.149, 18.893], [0.704, 5.37, 18.96], [0.553, 0.221, 19.097], [0.886, 7.118, 16.094], [5.734, 8.135, 20.785], [4.359, 10.138, 16.832], [3.988, 7.784, 18.974], [7.93, 8.623, 15.499], [4.683, 3.472, 16.467], [5.472, 8.808, 16.59], [7.754, 6.028, 15.038]]}, "run_times": ["melt and quench of 2 cells with the learned potential PET-MAD, 64 runs (166 atoms): 2,887 to 5,037 s each on 4 vCPUs (AMD EPYC, Intel Xeon).", "r²SCAN relaxation, 128 runs (166 atoms): 111 to 1,310 s each on 16 vCPUs (AMD EPYC, Intel Xeon).", "HSE06 single point, 4 runs (166 atoms): 377 to 458 s each on 16 vCPUs (AMD EPYC)."]}